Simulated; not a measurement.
{"film": "amorphous Ga₂O₃", "defect": "one N in place of an O", "series": "N atoms in place of O in amorphous Ga₂O₃, from site to site", "method": "Plane-wave PAW DFT in our DFT code, at the one k-point (¼, ¼, ¼) and at the film's own fixed lattice. r²SCAN found the structures, with the middle of a smooth cutoff at 330 eV in the searches and then at 540 eV. HSE06, DD-PBE0 and HISS are single points at those structures, at 510 eV. DD-PBE0 has 1/ε∞ = 0.307 of exact exchange, by the film's calculated ε∞, and HISS is a double range-separated hybrid. An even number of electrons was relaxed without spin, and then tested for a lower magnetic state in r²SCAN, but not in the hybrids. \"HSE06, relaxed\" is no single point, but has each structure converged again in HSE06. At each charge DFT relaxed starting structures about the site. Where a first round of those gave a form of the wanted sort, with an even number of electrons, a learned potential proposed more. The lowest form of that sort was taken, which needn't be the lowest in the cell. Where hops were searched, it then settled, step by step, into any lower minimum that it reaches with its charge kept, either over less than 0.2 eV or, if that minimum is no hop away, by a way no higher than its lowest hop. The film wasn't annealed about it. At −1 it's the ion N³⁻ at the chosen O's site, or within 2.5 Å of it. At 0 that N has one hole, and at +1 it's bonded to a neighbouring O, wherever the two then lie. A lone N with two holes, or one that is bonded to several O, wasn't searched. A single hole counts as trapped if two atoms have at least 0.45 of its spin in r²SCAN, by Hirshfeld's moments. r²SCAN tends to spread a hole, and to distort the film too little about it. It may find none where a hybrid would, and the hybrids' single points may bind one too weakly. That, or a missed form, would make the correlation energy U too low. A formation energy has the Fermi level at the same method's conduction edge, counts N from ½N₂ and O from ½O₂ at rest, and has Kumagai and Oba's correction for a charge's images. A level (q/q′) is the Fermi level at which those charges' lowest forms tie. Unless they say otherwise, levels are counted from the same method's conduction edge in the perfect cell, with its atoms at rest, so a positive one is in the band. The valence edge is that cell's highest filled level, and a level under it means that the holes would rather be in the band. Two charges' forms may lie at different places, and what is calculated from both then includes the energy of that move. The edges are from a 2×2×2 mesh through Γ. Electrons that spread over more than a quarter of the atoms are the band's, and give no value. Atoms' charges and spins, lengths and harmonic wavenumbers are r²SCAN's, the last with all but the defect's own atoms held. A free energy adds the ideal gases, those atoms' modes and an O₂'s spin states, less the chosen O's three modes for each O of the film that those atoms include or replace, and no other change in the film's vibrations or edges. To see whether the glass itself had relaxed, each of r²SCAN's forms was undone and relaxed, which can miss a gain. A form one hop away wasn't, and may include one. It's the end of a hop that was recorded, and others may end lower. In, Ga and Zn count as bonded to O, F or N within 2.65, 2.35 and 2.5 Å, and to Cl within 0.35 more. Two anions are bonded within 2.1 Å, or 2.3 with Cl. A metal's count of O leaves out an added O₂. Its bond to O is broken or made if it passes that length by 0.15 Å on both sides. Coordinates are in Å from the middle of the defect's anions, or from the O that has most of a lone hole, as are a form's distances to the chosen site and to other forms. The film's change leaves out any atom that is added or taken out, with its bonds.", "film's_making": "The film is modelled by 8 cubic, periodic and stoichiometric cells of 180 atoms, with no surface and no hydrogen of their own. A learned potential cooled each from a melt, at 10 K/ps from 1,900 to 700 K, at no pressure. r²SCAN relaxed the cells to zero pressure, though a cube keeps a shear stress of about 1 GPa, and aged them: it put a vacancy (neutral, and +2) or a proton at each O, or a hydride beside each metal atom, relaxed, undid that and relaxed again, and kept any form that was over 0.04 eV lower with no O–O or metal–metal bond. A wider search can still find lower ones. A sputtered or ALD film isn't made so, and its structure may differ.", "known_errors": "At 30 sites of ten such defects in three compositions, r²SCAN's search was repeated with up to twice the starts and other random shakes. Of their 55 forms, 51 kept their energy within 0.05 eV. The other four differed by 0.3 to 0.5 eV (20 to 35% of r²SCAN's mean gap), two each way, so a search can miss a lower form. In cells four times as large, relaxed again in r²SCAN at the lower cutoff and with no new search, 55 formation energies moved by 0.13 eV, and 39 levels by 0.12 (root mean squares; both about 9% of that gap). Those of charged added O, of two holes and of two trapped electrons moved by up to 0.5. At the same structures, 16 r²SCAN levels differed in VASP by 0.04 eV, and 47 formation energies by 0.08 (root mean squares; 3 and 6% of that gap). From each method's conduction edge, 27 two-electron levels of added O, and of N, F or Cl in an O's place, lay on average 0.60 eV higher in r²SCAN than in the RPA with G₀W₀'s edge, and 0.42 higher in HSE06 (20 and 14% of G₀W₀'s gap). DD-PBE0's and HISS's differed from the RPA's by 2 and 4% of it (root mean squares).", "lab_check": "No energy or level of this defect in an amorphous film was compared with a measurement, so those and their trends with composition are unchecked. In crystals, the enthalpies of making Zn₃N₂, GaN and InN from their metals' oxides and N₂, with O₂ given off, were compared with measured ones, at 298 K and with r²SCAN's harmonic modes. HSE06's were 8% too low (0.39 eV for each N; a root mean square), which misses our bar of 0.2 eV, DD-PBE0's 8%, r²SCAN's 6% and HISS's 3%. HSE06's changes between metals were off by 22% of the measured changes, within our bar of 50%. In crystalline ZnO, the (0/−1) level's depth under the conduction edge was compared with a measured optical threshold. HSE06's was 45% too shallow (0.95 eV), which misses our bar of 0.3 eV, r²SCAN's 72%, DD-PBE0's 30% and HISS's 27%, though a threshold can overstate a level's depth. There HSE06 puts most of the neutral form's hole on N, as is observed. The level's change between oxides is unchecked. HSE06's gap of amorphous InGaZnO₄ is 21% under measured ones, and DD-PBE0's and HISS's are 8 to 9% over.", "cell": {"atoms": "Ga72 O108", "side_Å": 12.91, "film's_density_g/cm³": 5.26}, "site": "cell 6, site 126 (Ga3), an O that was chosen at random, apart from its cell's others", "that_O_in_the_perfect_film": {"its_metals_(and_how_many_O_each_has)": "Ga at 1.79 Å (4 O), Ga at 1.86 Å (5 O), Ga at 1.98 Å (5 O)", "Bader_charge_e": -1.33, "electron's_potential_energy_over_the_mean_at_O_eV": 0.13, "atoms_within_3.5_Å_of_it_xyz": "O 0.00 0.00 0.00; Ga -0.09 -0.44 1.73; Ga 1.12 1.30 -0.72; Ga -0.33 -1.29 -1.46; O 1.03 -0.26 -2.19; O -2.19 -1.18 -1.06; O -1.96 -0.36 1.97; O 0.56 2.71 0.61; Ga -2.92 -0.23 0.39; O 0.54 -2.12 2.00; O 0.66 0.90 2.76; O 0.58 -2.80 -0.84; O -2.86 1.48 -0.31; O 3.02 1.11 -0.56; O 0.73 2.35 -2.15"}, "cell's_gap_eV": {"r²SCAN": 2.29, "HSE06": 3.44, "DD-PBE0": 4.73, "HISS": 4.48, "HSE06, relaxed": 3.45}, "calculated_static_permittivity_in_the_correction": 11.1, "charges": [{"charge": "+1", "starting_structures": "33", "it_is": "N bonded to an O", "bonds": ["O–N at 1.480 Å"], "its_anions": [{"atom": "O", "its_metals_(and_how_many_O_each_has)": "Ga at 1.91 Å (5 O), Ga at 1.96 Å (5 O)", "Bader_charge_e": -0.92}, {"atom": "N", "its_metals_(and_how_many_O_each_has)": "Ga at 1.83 Å (3 O), Ga at 1.86 Å (3 O)", "Bader_charge_e": -0.89}], "from_the_chosen_site_Å": 1.62, "film's_change": {"furthest_move": "O by 1.04 Å", "move_over_0.5_Å": "2 O", "bonds_broken": "3 Ga–O", "bonds_made": "3 Ga–O"}, "atoms_within_3.5_Å_xyz": "O -0.21 0.67 0.24; N 0.21 -0.67 -0.24; Ga 1.53 -0.35 -1.46; Ga 0.14 -1.73 1.30; Ga -0.02 1.38 2.00; Ga -0.11 2.40 -0.66; O 1.07 1.36 -1.91; O 0.77 -0.42 2.46; O -2.78 -0.01 -0.81; O -1.78 -1.76 1.51; O -1.91 1.21 2.18; Ga -2.75 -1.70 -0.06; Ga -2.91 1.31 0.58; O -1.97 2.55 -0.61; O 0.95 -1.67 -2.71; O 0.34 3.19 1.05", "its_own_atoms'_wavenumbers_cm⁻¹": [896, 853, 577, 414, 333, 260], "highest_filled_Kohn–Sham_level,_where_it's_over_the_valence_edge_and_lies_at_the_defect,_from_the_conduction_edge_eV": {"r²SCAN": -1.47, "HSE06": -2.5, "DD-PBE0": -3.74, "HISS": -3.42, "HSE06, relaxed": -2.39}, "formation_energy_eV": {"r²SCAN": 6.74, "HSE06": 6.93, "DD-PBE0": 7.55, "HISS": 7.61, "HSE06, relaxed": 6.99}, "of_which_the_images'_correction_in_r²SCAN_eV": 0.11, "to_add_for_a_free_energy_eV": {"against": "1 bar of N₂ and 0.2 bar of O₂", "100 °C": -0.06}}, {"charge": "0", "starting_structures": "7, of which 1 shared their charge with a band, or had no bond to hold it", "its_anions": [{"atom": "N", "its_metals_(and_how_many_O_each_has)": "Ga at 1.87 Å (3 O), Ga at 1.88 Å (3 O), Ga at 1.99 Å (4 O)", "Bader_charge_e": -1.18, "spin": 0.77}], "atoms_with_at_least_0.1_of_the_hole's_spin": [{"atom": "N", "its_metals_(and_how_many_O_each_has)": "Ga at 1.87 Å (3 O), Ga at 1.88 Å (3 O), Ga at 1.99 Å (4 O)", "Bader_charge_e": -1.18, "spin": 0.77, "is_the_defect's_own_atom": true}], "from_the_chosen_site_Å": 0.11, "film's_change": {"furthest_move": "O by 0.59 Å", "move_over_0.5_Å": "2 O and 1 Ga", "bonds_broken": "5 Ga–O", "bonds_made": "2 Ga–O"}, "atoms_within_3.5_Å_xyz": "N 0.00 0.00 0.00; Ga -0.19 -0.40 1.82; Ga 1.12 1.44 -0.44; Ga -0.50 -1.36 -1.37; O 1.05 -0.80 -2.23; O -2.34 -1.22 -0.96; O -2.07 -0.29 2.01; O 0.53 2.81 0.74; O 0.42 -2.09 2.07; O 0.38 -2.88 -0.74; O 0.71 2.13 -2.07; O 0.53 0.96 2.87; Ga -3.09 -0.23 0.45; O 2.97 1.13 -0.50; O -2.98 1.48 -0.26", "formation_energy_eV": {"r²SCAN": 4.66, "HSE06": 4.68, "DD-PBE0": 4.64, "HISS": 4.54, "HSE06, relaxed": 4.71}}, {"charge": "−1", "starting_structures": "25", "it_is": "a nitride ion", "its_anions": [{"atom": "N", "its_metals_(and_how_many_O_each_has)": "Ga at 1.81 Å (3 O), Ga at 1.82 Å (3 O), Ga at 1.88 Å (4 O)", "Bader_charge_e": -1.64}], "from_the_chosen_site_Å": 0.12, "film's_change": {"furthest_move": "O by 0.65 Å", "move_over_0.5_Å": "3 O and 1 Ga", "bonds_broken": "5 Ga–O", "bonds_made": "2 Ga–O"}, "atoms_within_3.5_Å_xyz": "N 0.00 0.00 0.00; Ga -0.02 -0.48 1.74; Ga 1.23 1.28 -0.42; Ga -0.24 -1.38 -1.25; O -2.15 -1.37 -1.00; O 1.27 -0.95 -2.28; Ga -2.79 -0.33 0.41; O -1.93 -0.45 2.06; O 0.79 2.75 0.76; O 0.95 2.00 -2.09; O 0.59 -2.18 2.07; O 0.72 0.83 2.87; O 0.59 -2.99 -0.75; O -2.88 1.39 -0.25; O 3.15 1.04 -0.51", "its_own_atoms'_wavenumbers_cm⁻¹": [822, 749, 320], "highest_filled_Kohn–Sham_level,_where_it's_over_the_valence_edge_and_lies_at_the_defect,_from_the_conduction_edge_eV": {"r²SCAN": -1.12, "HSE06": -2.09, "DD-PBE0": -3.32, "HISS": -2.96, "HSE06, relaxed": -2.16}, "formation_energy_eV": {"r²SCAN": 3.7, "HSE06": 3.36, "DD-PBE0": 2.8, "HISS": 2.89, "HSE06, relaxed": 3.33}, "of_which_the_images'_correction_in_r²SCAN_eV": 0.16, "to_add_for_a_free_energy_eV": {"against": "1 bar of N₂ and 0.2 bar of O₂", "100 °C": -0.05}}], "between_the_charges'_forms_in_r²SCAN_Å": {"+1 and 0": 1.7, "+1 and −1": 1.6, "0 and −1": 0.2}, "levels_from_the_conduction_edge_eV": {"(+1/−1)": {"r²SCAN": -1.52, "HSE06": -1.79, "DD-PBE0": -2.37, "HISS": -2.36, "HSE06, relaxed": -1.83}, "(+1/0)": {"r²SCAN": -2.08, "HSE06": -2.25, "DD-PBE0": -2.91, "HISS": -3.07, "HSE06, relaxed": -2.29}, "(0/−1)": {"r²SCAN": -0.96, "HSE06": -1.33, "DD-PBE0": -1.84, "HISS": -1.65, "HSE06, relaxed": -1.38}}, "those_levels_over_the_valence_edge_eV": {"(+1/−1)": {"r²SCAN": 0.77, "HSE06": 1.65, "DD-PBE0": 2.36, "HISS": 2.12, "HSE06, relaxed": 1.62}, "(+1/0)": {"r²SCAN": 0.21, "HSE06": 1.18, "DD-PBE0": 1.82, "HISS": 1.41, "HSE06, relaxed": 1.17}, "(0/−1)": {"r²SCAN": 1.34, "HSE06": 2.11, "DD-PBE0": 2.89, "HISS": 2.83, "HSE06, relaxed": 2.08}}, "correlation_energy_U,_the_second_electron's_level_less_the_first's_eV": {"r²SCAN": 1.13, "HSE06": 0.92, "DD-PBE0": 1.08, "HISS": 1.42, "HSE06, relaxed": 0.91}, "stablest_of_these_charges_at_the_conduction_edge,_before_any_hop": {"r²SCAN": "−1", "HSE06": "−1", "DD-PBE0": "−1", "HISS": "−1", "HSE06, relaxed": "−1"}, "those_methods_agree_on_it": true, "formation_energy_of_this_site's_bare_vacancy,_before_any_settling_elsewhere,_by_charge_eV": {"+2": {"r²SCAN": 5.92, "HSE06": 6.21, "DD-PBE0": 7.34, "HISS": 7.25, "HSE06, relaxed": 6.35}, "0": {"r²SCAN": 3.66, "HSE06": 3.52, "DD-PBE0": 3.65, "HISS": 3.96, "HSE06, relaxed": 3.54}}, "energy_of_filling_it_from_½N₂,_with_electrons_at_the_conduction_edge_eV": {"from charge 0 to −1": {"r²SCAN": 0.04, "HSE06": -0.16, "DD-PBE0": -0.85, "HISS": -1.07, "HSE06, relaxed": -0.21}, "from charge +2 to −1": {"r²SCAN": -2.22, "HSE06": -2.85, "DD-PBE0": -4.54, "HISS": -4.36, "HSE06, relaxed": -3.02}}, "note_on_the_runs": "A run of rough relaxations has up to four, with the time of all and the steps of the longest.", "run_times": ["rough r²SCAN relaxations of a search, in our DFT code, 32 runs (180 atoms): 95 to 1,235 s each on 4 vCPUs (AMD EPYC, Intel Xeon).", "relaxations with a learned potential, and not DFT, 2 runs (180 atoms): 7 to 9 s each on one shared H100.", "r²SCAN relaxation and single point, in our DFT code, 6 runs (180 atoms): 245 to 589 s each on 8 vCPUs (AMD EPYC, Intel Xeon).", "single points in HSE06, DD-PBE0, HISS, with the search for lower states, in our DFT code, 3 runs (180 atoms): 48 to 121 s each on one H100.", "HSE06 relaxation and single point, in our DFT code, 3 runs (180 atoms): 26 to 47 s each on one H100.", "r²SCAN force constants by finite differences, in our DFT code, 3 runs (180 atoms): 203 to 788 s each on 8 vCPUs (AMD EPYC, Intel Xeon).", "the molecule N₂ in each method, with its modes, in our DFT code (2 atoms): 323 s on 8 vCPUs (Intel Xeon).", "the molecule O₂ in each method, in our DFT code (2 atoms): 46 s on one H200.", "rough r²SCAN relaxations of a search, in our DFT code (180 atoms): 62 s on 8 vCPUs (AMD EPYC).", "single points in HSE06, DD-PBE0, HISS, with the search for lower states, in our DFT code (180 atoms): 54 s on one H200.", "HSE06 relaxation and single point, in our DFT code (180 atoms): 27 s on one H200.", "single points in r²SCAN, HSE06, DD-PBE0, HISS, with the search for lower states, in our DFT code (180 atoms): 147 s on one H200.", "single points in HSE06, with the search for lower states, in our DFT code (180 atoms): 38 s on one H200."]}